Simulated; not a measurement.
{"formula": "NaAg2IrCl8", "space_group": "P2/m", "property": "Bader charges", "method": {"name": "r²SCAN+rVV10, with Bader's analysis of the density", "program": "our DFT code", "known_error": "In our tests on over 100 crystals, our DFT code's and VASP's mean charges of an element differed by 0.01 e in the median, and by about 0.3 e at most, in perchlorates, where our DFT code's match a calculation with all the electrons."}, "notes": ["Sites are numbered by element in the order of the structure's list, and are given only where an element's atoms differ by 0.05 e or more.", "A Bader charge is not an oxidation state: in a salt it's usually smaller, and in an alloy it also counts how the atoms share the space.", "Our own script averages the atoms' charges, and gives any maximum of the density on a bond between two like atoms of a non-metal or metalloid to those atoms.", "Electrons between the atoms, as in an electride, count as an atom's unless the density has a maximum there.", "The values leave out spin–orbit coupling.", "The remaining notes are on the crystal's structure and ground state.", "Without a U, r²SCAN+rVV10 can turn an insulating oxide or halide with moments into a metal.", "The magnetic orders were compared without spin–orbit coupling, which is strong on Ir, and can change which is lowest.", "r²SCAN+rVV10 can give a metal moments that are too large, or that the real one lacks, and can choose the wrong order."], "caution": "The crystal's structure or ground state is in some doubt; see the notes after the results.", "structure": {"cell": {"a": 5.967, "b": 7.615, "c": 6.586, "beta": 113.12}, "sites": [["Na", "1a", 0, 0, 0], ["Ag", "2k", 0, 0.2395, 0.5], ["Ir", "1b", 0, 0.5, 0], ["Cl", "2m", 0.2601, 0, 0.7408], ["Cl", "2n", 0.2136, 0.5, 0.7718], ["Cl", "4o", 0.26, 0.2863, 0.2255]], "relaxed_in": "r²SCAN+rVV10", "starting_structure": "a calculated one from the Alexandria database"}, "values": {"mean_charges_e": {"Na": 0.88, "Ag": 0.76, "Ir": 1.19, "Cl": -0.45}, "charges_of_unlike_sites_e": {"Cl1": -0.5, "Cl2": -0.35, "Cl3": -0.47}, "mean_basin_volumes_Å3": {"Na": 8.8, "Ag": 17.8, "Ir": 14.1, "Cl": 27.0}}, "ground_state": {"method": "r²SCAN+rVV10", "program": "our DFT code", "energy_above_hull_meV_per_atom": 21, "magnetic_order": "ferromagnetic", "kind_of_order_is_decided_in_this_method": false}, "notes_on_the_results": {"notes": ["The remaining notes are on the crystal's structure and ground state.", "The magnetic order is undecided, since the lowest states are too close to rank with confidence.", "Spin–orbit coupling takes the ground state's density of states at the Fermi level from 0.54 to 0.68 per eV per atom.", "Spin–orbit coupling takes the ground state's largest spin moment from 0.38 to 0.18 μB."]}, "run_times": {"this_property": ["Our DFT code, r²SCAN+rVV10 single point with Bader charges (12 atoms, 384 k-points, spin-polarised): 2.6 min on 16 vCPUs (Intel Xeon)."]}}